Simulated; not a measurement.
{"formula": "KAuF4", "space_group": "I4/mcm", "property": "band gap", "method": {"name": "HSE06, without phonons or spin–orbit coupling, but for the values that name the coupling", "program": "dft", "known_error": "In our one test on a compound with trivalent Cu, Ag or Au, the mixed-valent AgO, HSE06's gap was a few tenths of an eV narrower than the measured one, though it often overstates other metals' gaps between d levels."}, "notes": ["If this gap lies between the filled and the empty d levels of Au, excitations within that shell can absorb light far below it.", "The change that spin–orbit coupling makes to the gap is from HSE06 made self-consistent with it.", "Coordinates of k are in the reciprocal axes of the conventional cell."], "structure": {"cell": {"a": 5.983, "c": 11.408}, "sites": [["K", "4a", 0, 0, 0.25], ["Au", "4d", 0, 0.5, 0], ["F", "16l", 0.1631, 0.6631, 0.1187]], "relaxed_in": "r²SCAN", "starting_structure": "a measured one from the Crystallography Open Database"}, "values": {"band_gap_eV": 4.6, "gap_type": "indirect, but nearly direct", "valence_top_at": "zone-boundary point k = (0, 0, 1)", "conduction_bottom_at": "zone-boundary point k = (0.5, 0.5, 0)", "least_direct_gap_eV": 4.61, "least_direct_gap_at": "zone-boundary point k = (0.5, 0.5, 0)", "band_gap_with_spin_orbit_eV": 4.53, "gap_type_with_spin_orbit": "direct, or nearly so", "least_direct_gap_with_spin_orbit_eV": 4.53}, "ground_state": {"method": "r²SCAN", "program": "dft", "energy_above_hull_meV_per_atom": 0, "band_gap_eV": 2.94, "band_gap_with_spin_orbit_eV": 2.83, "magnetic_order": "none"}, "notes_on_the_results": {"notes": ["In hindsight, the test on AgO probably shows no error of HSE06's."]}, "run_times": {"this_property": ["HSE06 single point with band energies (12 atoms, 75 k-points, bands at 5 k-points): 25 s on 16 vCPUs (AMD EPYC).", "HSE06 single point (12 atoms, 16 k-points): 7 s on 16 vCPUs (AMD EPYC).", "HSE06+SOC single point (12 atoms, 16 k-points): 28 s on 16 vCPUs (AMD EPYC).", "Together these used 16 vCPU-minutes."]}}